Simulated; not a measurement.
{"formula": "Ag2InGaSe4", "space_group": "I-4", "property": "point defect", "of": {"defect": "Ga on In's site"}, "method": {"name": "HSE06 supercell at one k-point, with the atoms held where r²SCAN+rVV10 left them after a search in PBEsol, and corrected for its size", "program": "VASP 6.6.1, with our DFT code for the band gap and the permittivities, and pydefect 0.10.1 for the correction"}, "notes": ["Charges from +2 to −2 were calculated, in a supercell of 48 atoms whose images lie 11.1 Å apart. There, at one mean-value k-point, away from Γ, VASP relaxed 14 defect structures with PBEsol, and then, with r²SCAN+rVV10, the best at each charge that the defect held. A relaxation stops, often at its first step in the second functional, once it is predicted to gain under 4 meV more in the first or 8 meV in the second, and that gain is counted. One that runs out of steps may have up to 50 meV left. The size correction (after Kumagai and Oba) uses a static permittivity of 10.7 to 11.0 by axis.", "VASP then ran HSE06 on one of the defect's structures and on the perfect cell, with the atoms held. Those are the states that were stable in r²SCAN or might become so, and the hybrid hasn't tested any other charge. The valence-band top is the perfect cell's highest level, moved by r²SCAN's step from its k-point to the true top, and the gap of 1.2 eV is HSE06's by our DFT code.", "An electron that might trap itself beside it wasn't sought. Only the nearest neighbours are listed, so longer bonds may be left out.", "The remaining notes are on the crystal's structure and ground state.", "r²SCAN+rVV10 puts Cu's and Ag's filled d levels too high, so such a compound's gap is typically 0.6 to 1.1 eV too narrow, and can close."], "structure": {"cell": {"a": 6.048, "c": 11.377}, "sites": [["Ag", "2a", 0, 0, 0], ["Ag", "2c", 0, 0.5, 0.25], ["In", "2b", 0, 0, 0.5], ["Ga", "2d", 0, 0.5, 0.75], ["Se", "8g", 0.2316, 0.2643, 0.6312]], "relaxed_in": "r²SCAN+rVV10", "starting_structure": "a calculated one from the Materials Project"}, "values": {"host_band_gap_eV": 1.18, "stable_charges": [0], "transition_levels": []}, "ground_state": {"method": "r²SCAN+rVV10", "program": "our DFT code", "energy_above_hull_meV_per_atom": 1, "magnetic_order": "none"}, "notes_on_the_results": {"notes": ["The defect is neutral at every Fermi level, with no level found in the gap. No positive state was found to be stable in the gap. No negative state was found to be stable in the gap.", "Counting from the valence-band top, the study from r²SCAN+rVV10's energies, in the same gap, has no level in the gap.", "At a charge of 0, it has 4 Se at 2.43 Å, where In had 4 Se at 2.60 Å."], "on_the_method": {"known_error": "This sort of defect wasn't checked systematically, but donors' levels deeper than 0.1 eV were 0.3 eV from measured ones on average, and anion vacancies' 0.5 eV."}}, "run_times": {"this_property": ["Our DFT code, r²SCAN single point, 2 runs (8 atoms): 7 s (4×4×4 k-mesh) and 19 s (200 k-points) on 4 vCPUs (AMD EPYC).", "Our DFT code, r²SCAN single point with band energies, 2 runs (8 atoms, 5×5×5 k-mesh): 12 s (bands at 3 k-points) and 23 s (bands at 97 k-points) on 4 vCPUs (AMD EPYC).", "Our DFT code, HSE06 single point (8 atoms, 75 k-points): 30 s on 16 vCPUs (AMD EPYC).", "Our DFT code, r²SCAN single point with band energies (8 atoms, 5×5×5 k-mesh, bands at 4 k-points): 10 s on 4 vCPUs (AMD EPYC).", "Our DFT code, r²SCAN DFPT Γ-point phonons, permittivity and Born charges with their ground state (8 atoms, 200 k-points, further k-points of its own for the field's response): 5.1 min on 4 vCPUs (Intel Xeon 6975P-C).", "pydefect, finite-size charge corrections, 11 runs: 2 s each on 4 vCPUs (Intel Xeon), summing to 22 s.", "Its runs, timed or not, include those on the perfect crystal, and the semilocal search for the defect's structures."]}}